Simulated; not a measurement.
{"reaction": "[VOF₂(H₂O)₃]⁺ + HF ⇌ [VOF₂(HF)(H₂O)₂]⁺ + H₂O", "what": "Exchange of hydroxide, oxide or water for HF, to give V(V) with 3 × fluoride, at a net charge of +1", "ligand": {"name": "fluoride", "as_a_neutral_molecule": "HF", "SMILES_without_its_movable_protons,_and_with_its_donors_numbered": "[F-:1]"}, "about": "An equilibrium in water at 25 °C and infinite dilution, of the sort that decides what wet etches, cleans and polishes dissolve and keep in solution. A complex here has one central atom, and is given in its lowest form found, with whatever number of bound waters that has. Ions and ligands are crossed to fill series, so many of these species would really precipitate, polymerise or react further, or form too slowly to be seen, and none of that is considered.", "series": ["Exchange of hydroxide, oxide or water for HF, to give M(V) with 3 × fluoride, at a net charge of +1", "Exchange of hydroxide, oxide or water for L, with a charge of 0, to give V(V) with 3 × L, at a net charge of +1", "Exchange of hydroxide, oxide or water for HF, to give V(V) with n × fluoride, at a net charge of +1", "Exchange of hydroxide, oxide or water for HF, to give V(V) with 3 × fluoride, at a net charge of q"], "method": {"solvent": "There are two models of the water, both inside a continuum. The fuller one gives each solute 12 explicit outer waters, beyond any that are bound to its centre. The other has no outer waters. The continuum has no hydrogen bonds, and hydrates small or highly charged ions too weakly, so without outer waters a reaction that neutralises charge is often too favourable by many powers of ten.", "structures": "The learned potential OrbMol-v2, with a cheap continuum and corrections from DFT, searched the number of bound waters, the donors, the protons' places, the shape and the conformation. The lowest forms were then relaxed in B3LYP-D4 by PySCF, in C-PCM water with SMD's radii, with def2-SVP on H to F, def2-TZVP on heavier atoms (less the main groups' f functions), and diffuse functions on N, chalcogens and halogens. They were ranked by their free energy in ωB97M-V, the main method, less 8 kJ/mol for each bound water, which is our estimate of its gain from outer waters. The lowest was given outer waters, as were any close second and any likely form with one or two more bound waters, which may last only among outer ones. The lowest of those was then taken, by that method and the potential's vibrations, or by DFT's own where those were in doubt. It's used in every method. The model with no outer waters uses the form from which that cluster was begun, which needn't be its own lowest. Except under its clusters, a species is described below as it is with no outer waters.", "outer_waters": "The learned potential searched about 250 arrangements of the outer waters on that form, and B3LYP-D4 relaxed the whole of the likeliest cluster in which the solute keeps its protons and ligands. Its vibrations are from one-sided differences of DFT's forces, less the potential's estimate of their anharmonic error. A solute X has the chemical potential of X(H₂O)₁₂, less that of (H₂O)₁₂ at a twelfth of the liquid's concentration. One minimum so stands for the liquid's many arrangements. Bound waters may come off as it relaxes, which leaves more than 12 outer ones, and those further ones are subtracted at water's own chemical potential. The solute's conformation isn't searched again among the waters, so it may keep an inner hydrogen bond that they would really open. A free ligand, or an ion with only water's ligands, usually has the mean of two or three independent searches. Any CCSD(T) value with outer waters is ωB97M-V's, plus what CCSD(T) changes in the reaction without them, in which each proton is for this counted as H₃O⁺ less H₂O. There is none if a species has another form among the waters.", "free_energies": "All methods share the terms for nuclear motion: a rigid rotor with B3LYP-D4's unscaled harmonic vibrations, from differences of its forces, with Grimme's free-rotor entropy for modes under about 100 cm⁻¹. Small imaginary wavenumbers, which waters' nearly free turns often give, count as real. The terms include the spin's multiplicity and the symmetry number, which for a complex and its clusters is that of its donors on the nearest ideal polyhedron, halved if it's chiral and its ligand isn't. A linear complex has the whole molecule's, if that is larger. Other forms, conformers and orbital degeneracy aren't counted. Solutes are at 1 mol/L, and water is the pure liquid.", "stand_ins": "So it searched again, with a closed-shell element standing in for the centre, for the outer waters of [VOF₂(H₂O)₃]⁺, and for the outer waters of [VOF₂(HF)(H₂O)₂]⁺. DFT relaxed both results with the real element, and the second was taken if it was clearly lower or a new form.", "energies": "Final energies are single points by PySCF, in the def2-TZVPD basis with density fitting, in SMD's continuum of water at 25 °C, with SMD18's radii for Br and I and at least 2 Å for each metal. Elements past Kr have def2's scalar-relativistic core potentials, and there is no other relativity, no spin–orbit coupling and no counterpoise correction. The second continuum is C-PCM, with 1.2 times the van der Waals radii (1.32 Å for H, and at least 2.4 Å for metals) and no surface tensions. The values in a vacuum are on the same structures. There most ions with two or more negative charges don't bind their last electrons, which only the basis holds in. CCSD(T) is a composite estimate of its basis limit in a vacuum, with ωB97M-V's solvation energy added: Hartree–Fock in quadruple zeta, MP2's correlation extrapolated from triple and quadruple zeta (both by PySCF), and Psi4's DLPNO-CCSD(T) less its local MP2 in triple zeta, with its normal cut-offs, but for a tight one on pairs and looser ones on triples. The bases are jun-cc-pV(n+d)Z for H, B to F and Al to Cl, cc-pwCVnZ for the d block, and aug-cc-pwCVnZ less its highest diffuse shell for the heavier p block, with core potentials from Cu on. The d block's outer cores and the heavier p block's d shells are correlated, and other cores are frozen. On 14 small reactions of ours, the local approximation was 0.014 eV (0.6% of their mean size) from canonical CCSD(T) on average, and at most 0.04 eV (3%), and bound every complex a little too weakly. The local approximation can err more for a metal's oxo ions than for other species. On seven such reactions it was within 0.04 eV of canonical CCSD(T) for four, and off by 1.0, 2.2 and 2.3 powers of ten for the rest, the last being for HMnO₄'s pKa with no outer waters, which it puts at −2.0 against the canonical −4.3 (about 50% off).", "water": "With outer waters, a water molecule's chemical potential is the step from (H₂O)₁₂ to (H₂O)₁₃, by the means of about 16 searches of each. Without them, it's that of one molecule in the continuum, at 55.34 mol/L.", "properties": "Charges, spins and Wiberg's bond orders are of ωB97M-V's orbitals in SMD, in intrinsic atomic orbitals that are built on the free atoms' Hartree–Fock orbitals. The frontier levels are that calculation's too, where the lowest empty one is often a diffuse state, and the dipole is about the centre of mass.", "tests": "Of 464 species that were searched again with twice the starts, 13 came out over 14 kJ/mol lower with outer waters, which is 2.5 powers of ten in a constant, and 13 as much higher. The largest fall was 25 kJ/mol. Of 925 searches of outer waters on ions that had several, 1 ended over 25 kJ/mol above their middle one, or the lower of two. Such a stray is left out, but wouldn't be noticed in a complex with a ligand, which nearly always has only one. In 189 reactions with no outer waters, ωB97M-V/def2-QZVPPD was 2.9 kJ/mol from the main method on average (4.2% of their free energies' mean size). In 189 reactions with no outer waters, ωB97M-V by Psi4 was 0.9 kJ/mol from the main method on average (1.3% of their free energies' mean size).", "runs": "The runs below include those on rival forms, whose warnings needn't apply to the forms that are used."}, "no_value_with_outer_waters": "No cluster of [VOF₂(HF)(H₂O)₂]⁺ lasted in DFT: in 4 attempts, a hydroxide or hydronium ion split off; in 1 attempt, a ligand came off the centre.", "results": [{"model": "with no outer waters", "equation": "[VOF₂(H₂O)₃]⁺ + HF ⇌ [VOF₂(HF)(H₂O)₂]⁺ + H₂O", "known_error": "We found too few measured constants of this sort to check it. As a rough guide, this is the check of our binding constants. Against 553 binding constants that were measured, or follow from measured constants, ωB97M-V's values with no outer waters were 9.3 powers of ten off on average (185% of their mean size), with a mean error of +9.3.", "log₁₀ K of exchange": {"ωB97M-V": -4.2, "PBE0-D3(BJ)": -4.4, "r²SCAN-D4": -4.4, "LC-ωPBE-D3(BJ)": -4.2}, "in_another_continuum": {"ωB97M-V in C-PCM": -4.4}}], "free_energy's_parts_kJ_per_mol": {"ωB97M-V energy in a vacuum": 23.6, "ωB97M-V SMD solvation": 6.0, "B3LYP-D4 nuclear motion, with spin and symmetry": -5.4, "total with no outer waters": 24.2}, "species": [{"species": "[VOF₂(H₂O)₃]⁺", "spin": "singlet", "coordination_number": 6, "shape": "distorted octahedral", "opposite_each_other": ["F and H₂O", "F and H₂O", "H₂O and O"], "bonds_to_the_centre": [{"donor": "F", "B3LYP-D4_lengths_Å": [1.757, 1.757], "ωB97M-V_bond_orders": [0.8, 0.8]}, {"donor": "O", "B3LYP-D4_lengths_Å": [1.557], "ωB97M-V_bond_orders": [2.21]}, {"donor": "H₂O", "B3LYP-D4_lengths_Å": [2.065, 2.067, 2.247], "ωB97M-V_bond_orders": [0.36, 0.35, 0.18]}], "ωB97M-V_charges_e": {"V": 1.6, "F, on average": -0.45, "H₂O, on average": 0.2, "O": -0.3}, "most_positive_proton": {"on": "O", "ωB97M-V_charge_e": 0.457, "B3LYP-D4_bond_length_Å": 0.974}, "ωB97M-V_levels_eV": {"highest filled": -12.644, "lowest empty": -1.996}, "ωB97M-V_dipole_D": 15.43, "ωB97M-V_SMD_solvation_energy_kJ_per_mol": -405.7, "CCSD_T1_diagnostic": 0.0285, "B3LYP-D4_zero_point_energy_kJ_per_mol": 223.7, "symmetry_number": 1, "searched": {"relaxations by the learned potential": 264, "constitutions ranked by DFT": 20, "forms that DFT began to relax": 6}, "other_forms": [{"form": "[VOF₂(H₂O)₂]⁺", "spin": "singlet", "shape": "square pyramidal", "donors": {"F": 2, "H₂O": 2, "O": 1}, "free_energy_above_it_with_no_outer_waters_kJ_per_mol": {"ωB97M-V": 11.0, "PBE0-D3(BJ)": 7.3, "r²SCAN-D4": 15.3, "LC-ωPBE-D3(BJ)": 6.0}}], "its_clusters_with_outer_waters": [{"hydrogen_bonds_given_to_the_outer_waters": 6, "hydrogen_bonds_taken_from_them": 1, "ωB97M-V_charge_on_them_e": 0.57, "B3LYP-D4_bonds_to_the_centre_Å": {"F": [1.784, 1.792], "O": [1.565], "H₂O": [1.923, 2.023, 2.332]}, "ωB97M-V_chemical_potential_less_that_with_no_outer_waters_kJ_per_mol": -53.0}]}, {"species": "HF", "spin": "singlet", "most_positive_proton": {"on": "F", "ωB97M-V_charge_e": 0.511, "B3LYP-D4_bond_length_Å": 0.936}, "ωB97M-V_most_negative_donor's_charge_e": -0.51, "ωB97M-V_levels_eV": {"highest filled": -14.327, "lowest empty": 2.126}, "ωB97M-V_dipole_D": 2.17, "ωB97M-V_SMD_solvation_energy_kJ_per_mol": -17.9, "CCSD_T1_diagnostic": 0.01, "B3LYP-D4_zero_point_energy_kJ_per_mol": 23.4, "symmetry_number": 1, "searched": {"relaxations by the learned potential": 88, "constitutions ranked by DFT": 1, "forms that DFT began to relax": 1}, "its_clusters_with_outer_waters": [{"hydrogen_bonds_given_to_the_outer_waters": 1, "hydrogen_bonds_taken_from_them": 2, "ωB97M-V_charge_on_them_e": 0.17, "ωB97M-V_chemical_potential_less_that_with_no_outer_waters_kJ_per_mol": -12.1}, {"hydrogen_bonds_given_to_the_outer_waters": 1, "hydrogen_bonds_taken_from_them": 1, "ωB97M-V_charge_on_them_e": 0.16, "ωB97M-V_chemical_potential_less_that_with_no_outer_waters_kJ_per_mol": -9.1}, {"hydrogen_bonds_given_to_the_outer_waters": 1, "hydrogen_bonds_taken_from_them": 2, "ωB97M-V_charge_on_them_e": 0.17, "ωB97M-V_chemical_potential_less_that_with_no_outer_waters_kJ_per_mol": -8.6}]}, {"species": "[VOF₂(HF)(H₂O)₂]⁺", "spin": "singlet", "coordination_number": 6, "shape": "distorted octahedral", "opposite_each_other": ["F and H₂O", "F and H₂O", "HF and O"], "bonds_to_the_centre": [{"donor": "F", "B3LYP-D4_lengths_Å": [1.747, 1.753], "ωB97M-V_bond_orders": [0.82, 0.81]}, {"donor": "HF", "B3LYP-D4_lengths_Å": [2.504], "ωB97M-V_bond_orders": [0.07]}, {"donor": "O", "B3LYP-D4_lengths_Å": [1.546], "ωB97M-V_bond_orders": [2.23]}, {"donor": "H₂O", "B3LYP-D4_lengths_Å": [2.007, 2.046], "ωB97M-V_bond_orders": [0.41, 0.35]}], "ωB97M-V_charges_e": {"V": 1.61, "F, on average": -0.44, "HF": 0.05, "H₂O, on average": 0.25, "O": -0.28}, "most_positive_proton": {"on": "F", "ωB97M-V_charge_e": 0.521, "B3LYP-D4_bond_length_Å": 0.941}, "ωB97M-V_levels_eV": {"highest filled": -13.14, "lowest empty": -2.193}, "ωB97M-V_dipole_D": 14.0, "ωB97M-V_SMD_solvation_energy_kJ_per_mol": -386.9, "CCSD_T1_diagnostic": 0.0284, "B3LYP-D4_zero_point_energy_kJ_per_mol": 182.7, "symmetry_number": 1, "searched": {"relaxations by the learned potential": 352, "constitutions ranked by DFT": 20, "forms that DFT began to relax": 7}, "B3LYP-D4_harmonic_wavenumbers_cm⁻¹": "94 114 128 134 141 158 185 228 237 242 276 314 319 350 382 406 442 510 665 687 742 748 1124 1571 1577 3686 3703 3762 3781 3841", "B3LYP-D4_atoms_Å": "V 0.000 0.000 0.000; F 1.371 1.059 0.223; F -0.204 0.266 -1.721; F 1.969 -1.346 -0.762; O 0.535 -1.001 1.656; O -1.188 0.748 0.648; O -0.875 -1.794 -0.446; H -0.142 -1.228 2.320; H -0.714 -2.585 0.100; H -0.895 -2.075 -1.379; H 1.173 -1.738 1.612; H 1.801 -2.152 -1.217"}], "run_times": ["a search by a learned potential (OrbMol-v2, with a cheap continuum), with single points by B3LYP-D4 in C-PCM water in PySCF, 4 runs (2 to 16 atoms): 18 to 185 s each on 8 vCPUs (AMD EPYC).", "relaxation of the likeliest forms by B3LYP-D4 in C-PCM water, in PySCF, 2 runs (15 to 16 atoms): 229 to 308 s each on 8 vCPUs (AMD EPYC).", "a search by a learned potential (OrbMol-v2, with a cheap continuum), with single points and forces by B3LYP-D4 in C-PCM water in PySCF, 2 runs (15 to 16 atoms): 149 to 274 s each on 8 vCPUs (AMD EPYC).", "relaxation of the likeliest forms by B3LYP-D4 in C-PCM water, in PySCF, 2 runs (2 to 3 atoms): 16 to 17 s each on 4 vCPUs (AMD EPYC).", "vibrations by B3LYP-D4 in C-PCM water, in PySCF, 4 runs (2 to 12 atoms): 5 to 320 s each on 4 vCPUs (AMD EPYC, Intel Xeon).", "def2-TZVPD single points in PySCF, in four functionals in SMD water, and in ωB97M-V also in C-PCM and a vacuum, 9 runs (2 to 13 atoms): 9 to 369 s each on 4 vCPUs (AMD EPYC, Intel Xeon).", "vibrations by B3LYP-D4 in C-PCM water, in PySCF (13 atoms): 162 s on 16 vCPUs (AMD EPYC).", "a search for forms with more bound waters by a learned potential (OrbMol-v2, with a cheap continuum), with single points by B3LYP-D4 in C-PCM water in PySCF, 2 runs (15 to 16 atoms): 35 to 38 s each on 8 vCPUs (Intel Xeon).", "a search of outer waters by a learned potential (OrbMol-v2, with a cheap continuum), 6 runs (38 to 51 atoms): 374 to 987 s each on 32 vCPUs (AMD EPYC, Intel Xeon).", "relaxation with outer waters by B3LYP-D4 in C-PCM water, in PySCF, 9 runs (38 to 51 atoms): 313 to 1,541 s each on 16 vCPUs (AMD EPYC, Intel Xeon).", "a search of outer waters by a learned potential (OrbMol-v2, with a cheap continuum), with a closed-shell stand-in for the centre, 3 runs (48 to 51 atoms): 1,321 to 1,452 s each on 32 vCPUs (AMD EPYC).", "vibrations with outer waters by B3LYP-D4 in C-PCM water, in PySCF, 5 runs (38 to 49 atoms): 856 to 1,780 s each on 32 vCPUs (AMD EPYC, Intel Xeon).", "def2-TZVPD single points in PySCF, in three functionals in SMD water (49 atoms): 1,328 s on 16 vCPUs (AMD EPYC).", "def2-TZVPD single points in PySCF, in three functionals in SMD water, 3 runs (38 atoms): 551 to 857 s each on 8 vCPUs (AMD EPYC, Intel Xeon)."]}